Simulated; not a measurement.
{"formula": "HfC", "space_group": "Fm-3m", "property": "surface energy and work function", "of": {"face": "(1 1 0)", "termination": "half a plane of HfC, with HfC at 1.64 Å beneath it as cut"}, "method": {"name": "r²SCAN on a slab", "program": "dft", "known_error": "In our r²SCAN tests, work functions were 0.2 eV too low on average and up to 0.7 (37 faces of 16 crystals), and five elements' mean surface energies within 21% of measurement; compounds' are untested."}, "notes": ["The surface stress is rough: in our test on one face of a metal, it went from 0.8 to 1.9 N/m with the mesh and the thickness.", "The cut leaves half of one plane on each side, and a face that ends in a whole plane can have very different values.", "The cut breaks 46.0 Hf–Hf (3.28 Å) and 26.3 Hf–C (2.32 Å) bonds per nm², for the two new faces together.", "The slab is bare and stoichiometric. A learned potential (PET-OMat) chose its cut and starting positions, from which r²SCAN relaxed it. A reconstruction may have been missed, and no other thickness was tried.", "The values leave out spin–orbit coupling."], "values": {"surface_energy_J_per_m2": 2.87, "work_function_eV": 3.87, "tensile_surface_stress_averaged_over_directions_N_per_m": 1.0, "outer_atoms_move_out_from_slab_middle_A": {"Hf": -0.19, "C": -0.16}}, "measured": ["Measured on HfC (phase not stated): mean surface energy 1.825 J/m² (1773 K, multiphase equilibrium).", "Measured on HfC (phase not stated): mean surface energy 2.13 J/m² (1723 K, multiphase equilibrium).", "Measured on HfC (Fm-3m): work function 4.63 eV.", "Measured on HfC (Fm-3m): work function 3.47 eV (298 K).", "Measured on HfC (Fm-3m): work function 3.4 eV."], "structure": {"cell": {"a": 4.641}, "sites": [["Hf", "4a", 0, 0, 0], ["C", "4b", 0.5, 0.5, 0.5]], "relaxed_in": "r²SCAN", "starting_structure": "a calculated one from the Materials Project", "slab": {"atoms": 40, "thickness_A": 16.4, "surface_cell": {"a": 4.64, "b": 6.56, "gamma": 90.0}}}, "ground_state": {"method": "r²SCAN", "program": "dft", "energy_above_hull_meV_per_atom": 0, "magnetic_order": "none"}, "notes_on_the_results": {"notes": ["Another cut of this face gives 3.85 J/m²."]}, "run_times": {"this_property": ["The learned potential PET-OMat, screening and relaxations of candidate slabs, 3 runs (at most 112 atoms): from 22 s (1 face) to 44 s (7 faces) on 16 vCPUs (AMD EPYC), summing to 89 s.", "r²SCAN relaxation in a fixed cell, 4 runs (cell with vacuum): from 17 s (14 atoms, 121 k-points, 4 steps) to 6.7 min (40 atoms, 48 k-points, 5 steps) on 16 vCPUs, summing to 11 min.", "r²SCAN single point, 5 runs: from 32 s (2 atoms, 8,092 k-points) to 2.0 min (4 atoms, 4,250 k-points) on 4 vCPUs (Intel Xeon), summing to 6.8 min.", "r²SCAN single point, 3 runs (cell with vacuum): from 52 s (40 atoms, 108 k-points) to 92 s (24 atoms, 170 k-points) on 16 vCPUs, summing to 3.3 min.", "Together these used 4.5 vCPU-hours.", "These runs were for 4 cuts of its faces together."]}}